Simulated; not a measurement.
{"formula": "Pd4SnSb", "space_group": "C2/m", "property": "Bader charges", "method": {"name": "r²SCAN, with Bader's analysis of the density", "program": "our DFT code", "known_error": "In our tests on over 100 crystals, our DFT code's and VASP's mean charges of an element differed by 0.01 e in the median, and by about 0.3 e at most, in perchlorates, where our DFT code's match a calculation with all the electrons."}, "notes": ["Sites are numbered by element in the order of the structure's list, and are given only where an element's atoms differ by 0.05 e or more.", "A Bader charge is not an oxidation state: in a salt it's usually smaller, and in an alloy it also counts how the atoms share the space.", "Our own script averages the atoms' charges, and gives any maximum of the density on a bond between two like atoms of a non-metal or metalloid to those atoms.", "Electrons between the atoms, as in an electride, count as an atom's unless the density has a maximum there.", "The values leave out spin–orbit coupling."], "values": {"mean_charges_e": {"Pd": -0.33, "Sn": 0.77, "Sb": 0.55}, "charges_of_unlike_sites_e": {"Pd1": -0.3, "Pd2": -0.36}, "mean_basin_volumes_Å3": {"Pd": 17.6, "Sn": 17.3, "Sb": 18.9}}, "structure": {"cell": {"a": 8.096, "b": 4.645, "c": 5.657, "beta": 90.69}, "sites": [["Pd", "4i", 0.1728, 0, 0.5929], ["Pd", "4i", 0.3296, 0, 0.0942], ["Sn", "2a", 0, 0, 0], ["Sb", "2d", 0, 0.5, 0.5]], "relaxed_in": "r²SCAN", "starting_structure": "a calculated one from the Alexandria database"}, "ground_state": {"method": "r²SCAN", "program": "our DFT code", "energy_above_hull_meV_per_atom": 63, "magnetic_order": "none"}, "notes_on_the_results": {"notes": ["The remaining notes are on the crystal's structure and ground state.", "Another structure of this formula, one from Alexandria in space group Pnma, lies 50 meV per atom below the crystal."]}, "run_times": {"this_property": ["Our DFT code, r²SCAN single point with Bader charges (6 atoms, 847 k-points): 34 s on 4 vCPUs (AMD EPYC)."]}}